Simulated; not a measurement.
{"formula": "PbO", "space_group": "Pnma", "property": "band gap", "method": {"name": "HSE06, without phonons or spin–orbit coupling, but for the values that name the coupling", "program": "dft", "known_error": "In our tests on 150 semiconductors to which it gave 1 to 4 eV, HSE06 missed the measured gap by 0.3 eV on average, and was up to about 1 eV too narrow in ionic ones."}, "notes": ["HSE06's band edges were sought on its k-mesh, at points where the ground state's bands lie at or near their edges, and where its own levels pointed to a narrower gap. So a place that symmetry doesn't fix is usually taken from those bands, and is only rough.", "The change that spin–orbit coupling makes to the gap is from HSE06 made self-consistent with it.", "In our tests on 16 gaps under 4 eV, HSE06 with the coupling was 0.2 eV narrower than measured on average, and it can be 1 eV narrower in an ionic crystal.", "Coordinates of k are in the reciprocal axes of the conventional cell."], "caution": "The crystal's structure or ground state is in some doubt; see the notes after the results.", "structure": {"cell": {"a": 12.053, "b": 3.495, "c": 3.567}, "sites": [["Pb", "4c", 0.1353, 0.25, 0.2416], ["O", "4c", 0.3175, 0.25, 0.1539]], "relaxed_in": "r²SCAN+rVV10", "starting_structure": "a calculated one from the Open Quantum Materials Database"}, "values": {"band_gap_eV": 2.55, "gap_type": "indirect", "valence_top_at": "Γ", "conduction_bottom_at": "near k = (0, 0, 0.39)", "least_direct_gap_eV": 2.81, "least_direct_gap_at": "near k = (0, 0, 0.39)", "band_gap_with_spin_orbit_eV": 2.43, "least_direct_gap_with_spin_orbit_eV": 2.69}, "measured": ["Measured on PbO (phase not stated): band gap 1.9 eV (298 K).", "Measured on PbO (phase not stated): band gap 2.8 eV.", "Measured on PbO (P4/nmm): smallest direct gap 2.84 eV (300 K, optical absorption)."], "ground_state": {"method": "r²SCAN+rVV10", "program": "dft", "energy_above_hull_meV_per_atom": 35, "band_gap_eV": 2.05, "band_gap_with_spin_orbit_eV": 1.93, "magnetic_order": "none"}, "notes_on_the_results": {"notes": ["The remaining notes are on the crystal's structure and ground state.", "The crystal lies 35 meV per atom above another structure of this formula, a measured one (COD 9012701) in space group P4/nmm."]}, "run_times": {"this_property": ["HSE06 single point with band energies, 2 runs (8 atoms): 9 s (30 k-points, bands at 1 k-point) and 22 s (96 k-points, bands at 6 k-points) on 16 vCPUs (AMD EPYC).", "HSE06+SOC single point with band energies (8 atoms, 30 k-points, bands at 1 k-point): 55 s on 16 vCPUs (AMD EPYC).", "Together these used 23 vCPU-minutes."]}}